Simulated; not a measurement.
{"formula": "C18H16N14O2Zn", "space_group": "P-1", "property": "electric field gradients and quadrupole couplings", "method": {"name": "r²SCAN+rVV10", "program": "dft", "known_error": "In our tests on 74 crystals, 83 quadrupole couplings of various elements lay typically 10% from the measured ones, and within 25% four times in five, though small ones can be far off."}, "notes": ["The gradients are for atoms at rest. Vzz is the tensor's principal value of largest size. A coupling is the size of eQVzz/h, for the isotope's tabulated quadrupole moment Q (Stone, IAEA, INDC(NDS)-0833, 2021). A site's number counts its element's sites in the structure's order.", "Our tests had no ²H, and no ¹⁴N in a molecule. Where water or a CH₃, NH₃ or NH₄ group turns, a measured coupling is an average, and can be far smaller.", "The remaining notes are on the crystal's structure and ground state.", "The gap in r²SCAN+rVV10 is typically 20 to 30% too narrow, by our tests."], "caution": "Some of these results are doubtful; see the notes after them.", "values": {"sites": {"Zn": {"Vzz_1e21_V_per_m2": -4.09, "asymmetry": 0.66, "isotope": "67Zn", "quadrupole_coupling_size_MHz": 12.1, "highest_NQR_line_MHz": 3.38}, "C1": {"Vzz_1e21_V_per_m2": -2.46, "asymmetry": 0.6}, "C2": {"Vzz_1e21_V_per_m2": -2.55, "asymmetry": 0.24}, "C3": {"Vzz_1e21_V_per_m2": 2.21, "asymmetry": 0.34}, "C4": {"Vzz_1e21_V_per_m2": -3.17, "asymmetry": 0.39}, "C5": {"Vzz_1e21_V_per_m2": 3.08, "asymmetry": 0.13}, "C6": {"Vzz_1e21_V_per_m2": 2.73, "asymmetry": 0.35}, "C7": {"Vzz_1e21_V_per_m2": -1.64, "asymmetry": 0.82}, "C8": {"Vzz_1e21_V_per_m2": 2.21, "asymmetry": 0.68}, "C9": {"Vzz_1e21_V_per_m2": 3.18, "asymmetry": 0.11}, "O": {"Vzz_1e21_V_per_m2": -13.4, "asymmetry": 0.68, "isotope": "17O", "quadrupole_coupling_size_MHz": 8.27, "highest_NQR_line_MHz": 2.31}, "N1": {"Vzz_1e21_V_per_m2": -5.59, "asymmetry": 0.34, "Vzz_axis": "at 53° to its shortest bond (to C)", "isotope": "14N", "quadrupole_coupling_size_MHz": 2.76, "highest_NQR_line_MHz": 2.31}, "N2": {"Vzz_1e21_V_per_m2": -9.13, "asymmetry": 0.84, "Vzz_axis": "at 33° to its shortest bond (to C)", "isotope": "14N", "quadrupole_coupling_size_MHz": 4.51, "highest_NQR_line_MHz": 4.33}, "N3": {"Vzz_1e21_V_per_m2": -9.37, "asymmetry": 0.42, "Vzz_axis": "at 52° to its shortest bond (to N)", "isotope": "14N", "quadrupole_coupling_size_MHz": 4.63, "highest_NQR_line_MHz": 3.96}, "N4": {"Vzz_1e21_V_per_m2": -5.7, "asymmetry": 0.6, "Vzz_axis": "at 88° to its shortest bond (to C)", "isotope": "14N", "quadrupole_coupling_size_MHz": 2.82, "highest_NQR_line_MHz": 2.54}, "N5": {"Vzz_1e21_V_per_m2": -6.26, "asymmetry": 0.8, "Vzz_axis": "at 64° to its shortest bond (to N)", "isotope": "14N", "quadrupole_coupling_size_MHz": 3.1, "highest_NQR_line_MHz": 2.94}, "N6": {"Vzz_1e21_V_per_m2": -8.05, "asymmetry": 0.63, "Vzz_axis": "at 53° to its shortest bond (to N)", "isotope": "14N", "quadrupole_coupling_size_MHz": 3.98, "highest_NQR_line_MHz": 3.62}, "N7": {"Vzz_1e21_V_per_m2": -7.69, "asymmetry": 0.57, "Vzz_axis": "at 40° to its shortest bond (to C)", "isotope": "14N", "quadrupole_coupling_size_MHz": 3.8, "highest_NQR_line_MHz": 3.39}, "H1": {"Vzz_1e21_V_per_m2": 2.92, "asymmetry": 0.06, "isotope": "2H", "quadrupole_coupling_size_MHz": 0.202, "highest_NQR_line_MHz": 0.155}, "H2": {"Vzz_1e21_V_per_m2": 2.84, "asymmetry": 0.09, "isotope": "2H", "quadrupole_coupling_size_MHz": 0.196, "highest_NQR_line_MHz": 0.151}, "H3": {"Vzz_1e21_V_per_m2": 2.9, "asymmetry": 0.09, "isotope": "2H", "quadrupole_coupling_size_MHz": 0.201, "highest_NQR_line_MHz": 0.155}, "H4": {"Vzz_1e21_V_per_m2": 3.05, "asymmetry": 0.13, "isotope": "2H", "quadrupole_coupling_size_MHz": 0.211, "highest_NQR_line_MHz": 0.165}, "H5": {"Vzz_1e21_V_per_m2": 3.32, "asymmetry": 0.13, "isotope": "2H", "quadrupole_coupling_size_MHz": 0.229, "highest_NQR_line_MHz": 0.179}, "H6": {"Vzz_1e21_V_per_m2": 2.79, "asymmetry": 0.06, "isotope": "2H", "quadrupole_coupling_size_MHz": 0.193, "highest_NQR_line_MHz": 0.147}, "H7": {"Vzz_1e21_V_per_m2": 2.8, "asymmetry": 0.05, "isotope": "2H", "quadrupole_coupling_size_MHz": 0.193, "highest_NQR_line_MHz": 0.148}, "H8": {"Vzz_1e21_V_per_m2": 2.82, "asymmetry": 0.06, "isotope": "2H", "quadrupole_coupling_size_MHz": 0.195, "highest_NQR_line_MHz": 0.149}}}, "structure": {"cell": {"a": 7.271, "b": 7.581, "c": 9.31, "alpha": 99.72, "beta": 96.35, "gamma": 110.29}, "sites": [["Zn", "1a", 0, 0, 0], ["C", "2i", 0.0747, 0.0737, 0.3362], ["C", "2i", 0.1166, 0.3416, 0.2793], ["C", "2i", 0.2577, 0.7154, 0.5052], ["C", "2i", 0.2728, 0.5456, 0.5329], ["C", "2i", 0.3587, 0.8871, 0.6087], ["C", "2i", 0.3827, 0.5451, 0.6649], ["C", "2i", 0.4041, 0.9262, 0.158], ["C", "2i", 0.4768, 0.8906, 0.7395], ["C", "2i", 0.484, 0.7177, 0.767], ["O", "2i", 0.1919, 0.2392, 0.9229], ["N", "2i", 0.0501, 0.1545, 0.2196], ["N", "2i", 0.1529, 0.199, 0.4633], ["N", "2i", 0.1701, 0.7025, 0.9981], ["N", "2i", 0.1792, 0.3705, 0.4255], ["N", "2i", 0.2347, 0.8898, 0.0629], ["N", "2i", 0.294, 0.6295, 0.0501], ["N", "2i", 0.4437, 0.7656, 0.1512], ["H", "2i", 0.0289, 0.9203, 0.3255], ["H", "2i", 0.1234, 0.4528, 0.2194], ["H", "2i", 0.1677, 0.7136, 0.4037], ["H", "2i", 0.2249, 0.3763, 0.9699], ["H", "2i", 0.3115, 0.2332, 0.8857], ["H", "2i", 0.3486, 1.0198, 0.5872], ["H", "2i", 0.3917, 0.4118, 0.6857], ["H", "2i", 0.4284, 0.2814, 0.131]], "relaxed_in": "r²SCAN+rVV10", "starting_structure": "a measured one from the Crystallography Open Database"}, "ground_state": {"method": "r²SCAN+rVV10", "program": "dft", "energy_above_hull_meV_per_atom": 235, "magnetic_order": "none"}, "notes_on_the_results": {"notes": ["By Löwdin's projections, N2's p orbital along the axis of Vzz holds 1.54 electrons, and the two across it 1.12 each on average; N3's p orbital along the axis of Vzz holds 1.49 electrons, and the two across it 1.06 each on average; N6's p orbital along the axis of Vzz holds 1.45 electrons, and the two across it 1.09 each on average. These counts move charge from anions to cations, so they compare only between sites with like neighbours, and to about 0.03 electron. In our tests such counts followed large changes of a gradient, but not always those of about 10%.", "Where the asymmetry is near 1, Vzz's sign and axis say little."]}, "run_times": {"this_property": ["r²SCAN+rVV10 single point with electric field gradients (51 atoms, 100 k-points): 23 s on 16 vCPUs (AMD EPYC).", "r²SCAN+rVV10 single point (51 atoms, 100 k-points): 39 s on 16 vCPUs (AMD EPYC).", "Together these used 17 vCPU-minutes."]}}